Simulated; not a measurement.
{"material": "HfO2 with Sc on 12.5% of the cation sites and compensating vacancies on 3.12% of the O sites, as a (111) film at +2% biaxial strain", "series": ["HfO2 with 2n Sc on cation sites and n anion vacancies, in a cell of 32 formula units, as a (111) film at +2% strain: the number n changes", "Fluorite oxides with 4 Sc on cation sites and 2 anion vacancies, in a cell of 32 formula units, as a (111) film at +2% strain: the host changes", "HfO2 with 4 X on cation sites and 2 anion vacancies, in a cell of 32 formula units, as a (111) film at +2% strain: the element X changes", "HfO2 with 4 Sc on cation sites and 2 anion vacancies, in a cell of 32 formula units, as a (111) film: the strain changes"], "method": "Plane-wave PAW DFT in our DFT code, with static nuclei, in a neutral periodic cell of 32 formula units, Hf28Sc4O62. Structures were searched with the learned potential PET-MAD, which also proposed the steps, and relaxed on r²SCAN+rVV10's forces at the k-point (¼, ¼, ¼). Values in r²SCAN, PBEsol and LDA are each relaxed again in that functional, on its own lattice, and HSE06's are single points on the r²SCAN+rVV10 structures. Energies, gaps and charges are taken on four k-points that include Γ, after a search for lower electronic states, which also tries spin in the main method, and in the others if the gap is narrow. A gap is between the last filled and the first empty level there, a defect's included. The smooth cutoff is centred at 570 eV, or 510 eV in HSE06. The film is a bulk cell with no surfaces, whose plane is held at this strain from the same composition's stress-free polar phase (positive is tensile). It can stretch and shear out of that plane. The polar phase's long axis is a, its polar and spacer layers alternate along b, and its polar axis is c. Space groups are those of the pure oxides. The starting state was tested for a plateau by relaxing its atoms further, towards 0.001 eV/Å, and then its cell if they moved, and any fall of over 0.5 meV per formula unit was kept. The reversed states and any minimum on a route weren't tested so. The cations are in one fixed quasi-random arrangement. Coordinations are Hoppe's effective ones, with their weighted bond lengths. The dopants' and vacancies' sites aren't searched again in the reversed state, so it can differ in energy. Uniform reversal is a climbing elastic band on which the rows of anions along c are held in step, as is the ions' net shift along a and b. The atoms are otherwise free. A barrier is its top over the starting state. That top wasn't tested for a second unstable direction, so a lower way may lie beside it. The polarisation is half the charge that a reversal moves along c, by Berry phases. Those phases, and the images' and the reversed state's energies, are at (¼, ¼, ¼). The steepest slope is the field along c at which the band's own path would run downhill throughout. Nothing is relaxed in a field, so it only estimates the intrinsic coercive field. Real films switch by nuclei and moving walls, at lower fields. The free path holds no atoms, and its barrier depends on the cell's size. It was searched with PET-MAD, on which its way between the saddles rests. The other methods have only the saddle that is highest in the main one.", "known_errors": ["The checks against measurements give mean differences, for r²SCAN+rVV10 unless another method is named. Our marks were set beforehand. A value's is in brackets, and changes between compositions or stresses have to be within 50% of their size, with 80% going the right way.", "The polarisation by the tetragonal route, against spontaneous ones inferred from Y-doped HfO2 films: 12% off on 3 values (mark 20%). This met our marks.", "That polarisation, against √3 times the remanent one of (111) HfO2 films with Ce, Y or Zr: 2.1 times as large on 5 values (mark 20%); the changes are 46% off; 2 of 2 go the right way. This missed our marks. A remanent value counts only the part of a film that is polar and switches.", "The steepest slope of a uniform reversal's energy against its polarisation, on the route where it's least, against the coercive fields along c of (111) HfO2 films with Ce, Y or Zr: 7.7 times as large on 5 values (mark 50%). This missed our marks. Films switch by nuclei and moving walls.", "Barriers have no measured values. Other dopants weren't checked, nor the effects of vacancies or strain.", "VASP's r²SCAN+rVV10 differs by 4% on 22 barriers (of 74 meV per formula unit on average).", "In undoped crystals, on 24 barriers (of 106 meV per formula unit on average), the differences from the RPA are 5% for r²SCAN+rVV10, 7% for r²SCAN, 5% for PBEsol, 9% for LDA and 12% for HSE06.", "The free path is searched twice, the second time harder, and the lower sound one is kept. ", "Our DFT code warns that the Berry phases' mesh is coarse, but 2×2×4 k-points changed 15 polarisations by 0.3% at most.", "Another quasi-random arrangement of the dopants changed 48 uniform barriers by 11% on average, and 37 meV per formula unit at most."], "doubts": ["Some of these results are doubtful; see the notes after them."], "starting_state": {"r²SCAN+rVV10": {"a_b_c_A": [5.244, 5.061, 5.095], "angles_deg": [91.5, 91.4, 91.5], "volume_per_cation_site_A3": 33.77, "by_element": {"Sc": {"coordination": 6.0, "bond_A": 2.139, "bader_charge_e": 2.13}, "Hf": {"coordination": 6.5, "bond_A": 2.132, "bader_charge_e": 2.72}, "O": {"coordination": 3.4, "bond_A": 2.133, "bader_charge_e": -1.37}}, "mean_anion_shifts_from_fluorite_A": {"tetragonal_along_a": 0.322, "polar_along_c": 0.25, "antipolar_along_c": 0.254}, "mean_stress_in_the_plane_GPa": 5.7}, "gap_eV": {"r²SCAN+rVV10": 4.09, "HSE06": 5.2}}, "uniform_reversal": {"by the tetragonal structure": {"motion": "The threefold oxygens go back through their fluorite sites, and the same layers end polar.", "barrier_meV_per_formula_unit": {"r²SCAN+rVV10": 41.1, "HSE06": 39.0}, "polarisation_uC_per_cm2": {"r²SCAN+rVV10": 41.8, "r²SCAN": 40.1, "PBEsol": 42.4, "LDA": 44.6}, "steepest_slope_as_a_field_there_and_back_MV_per_cm": {"r²SCAN+rVV10": [14.4, 20.4], "r²SCAN": [13.7, 21.8], "PBEsol": [13.2, 19.1], "LDA": [13.8, 18.0]}, "reversed_state's_energy_meV_per_formula_unit": {"r²SCAN+rVV10": 15.2, "r²SCAN": 14.0, "PBEsol": 15.7, "LDA": 17.5}, "r²SCAN+rVV10": {"tetragonal_minimum": "a distorted one, in which only 24% of the Hf and Zr that could have eight bonds keep them", "note": "A structure on the way lies below both polar states, so they're only metastable against it.", "polarisation_normal_to_the_film_uC_per_cm2": 23.7, "anions'_mean_travel_against_the_cations_A": 0.466, "effective_charge_of_an_anion_over_that_travel_e": -1.95, "images": {"charge_switched_uC_per_cm2": [0.0, 6.2, 13.6, 20.8, 31.3, 36.9, 39.7, 45.6, 52.9, 64.3, 70.8, 77.6, 83.6], "energy_meV_per_formula_unit": [0.0, 12.0, 33.0, 41.1, 27.2, 9.2, -2.3, 7.8, 25.5, 35.2, 32.4, 22.6, 15.2], "largest_force_left_eV_per_A": 0.03}}, "top": {"r²SCAN+rVV10": {"a_b_c_A": [5.196, 5.086, 5.094], "angles_deg": [91.2, 92.0, 91.8], "volume_per_cation_site_A3": 33.61, "by_element": {"Sc": {"coordination": 5.8, "bond_A": 2.127, "bader_charge_e": 2.13}, "Hf": {"coordination": 6.3, "bond_A": 2.124, "bader_charge_e": 2.73}, "O": {"coordination": 3.3, "bond_A": 2.126, "bader_charge_e": -1.37}}, "mean_anion_shifts_from_fluorite_A": {"tetragonal_along_a": 0.264, "polar_along_c": 0.13, "antipolar_along_c": 0.125}, "mean_stress_in_the_plane_GPa": 3.7}, "gap_eV": {"r²SCAN+rVV10": 4.57, "HSE06": 5.71}}}, "with the layers changing roles": {"motion": "The spacer layers turn polar as the polar ones turn into spacers. Halfway is the Pbcn structure, or the tetragonal one where the antipolar shift vanishes.", "barrier_meV_per_formula_unit": {"r²SCAN+rVV10": 49.1, "r²SCAN": 48.2, "PBEsol": 47.9, "LDA": 47.1, "HSE06": 47.4}, "polarisation_uC_per_cm2": {"r²SCAN+rVV10": 42.1, "r²SCAN": 40.5, "PBEsol": 42.3, "LDA": 44.9}, "steepest_slope_as_a_field_there_and_back_MV_per_cm": {"r²SCAN+rVV10": [8.5, 9.3], "r²SCAN": [7.7, 10.6], "PBEsol": [7.7, 10.3], "LDA": [8.5, 7.4]}, "reversed_state's_energy_meV_per_formula_unit": {"r²SCAN+rVV10": 26.1, "r²SCAN": 23.0, "PBEsol": 26.5, "LDA": 31.2}, "antipolar_shift_near_halfway_A": {"r²SCAN+rVV10": 0.12, "r²SCAN": 0.12, "PBEsol": 0.11, "LDA": 0.08}, "r²SCAN+rVV10": {"polarisation_normal_to_the_film_uC_per_cm2": 23.9, "anions'_mean_travel_against_the_cations_A": 0.471, "effective_charge_of_an_anion_over_that_travel_e": -1.95, "images": {"charge_switched_uC_per_cm2": [0.0, 6.5, 14.6, 22.5, 30.7, 35.9, 43.8, 51.9, 62.6, 69.2, 76.3, 81.4, 84.2], "energy_meV_per_formula_unit": [0.0, 6.1, 20.0, 31.3, 40.0, 43.5, 46.6, 49.1, 47.8, 39.9, 30.6, 26.1], "largest_force_left_eV_per_A": 0.06}}, "top": {"r²SCAN+rVV10": {"a_b_c_A": [5.218, 5.087, 5.081], "angles_deg": [91.3, 91.9, 91.5], "volume_per_cation_site_A3": 33.67, "by_element": {"Sc": {"coordination": 5.9, "bond_A": 2.137, "bader_charge_e": 2.13}, "Hf": {"coordination": 6.2, "bond_A": 2.122, "bader_charge_e": 2.73}, "O": {"coordination": 3.2, "bond_A": 2.127, "bader_charge_e": -1.37}}, "mean_anion_shifts_from_fluorite_A": {"tetragonal_along_a": 0.288, "polar_along_c": -0.091, "antipolar_along_c": 0.126}, "mean_stress_in_the_plane_GPa": 4.3}, "gap_eV": {"r²SCAN+rVV10": 4.37, "HSE06": 5.48}}}, "across the cation planes": {"motion": "The threefold oxygens go on through a plane of cations, by the Pbcm structure. That moves charge the opposite way to the other two routes.", "barrier_meV_per_formula_unit": {"r²SCAN+rVV10": 160.1, "r²SCAN": 164.8, "PBEsol": 155.3, "LDA": 161.4, "HSE06": 178.9}, "polarisation_uC_per_cm2": {"r²SCAN+rVV10": 67.6, "r²SCAN": 68.4, "PBEsol": 67.1, "LDA": 67.3}, "steepest_slope_as_a_field_there_and_back_MV_per_cm": {"r²SCAN+rVV10": [17.6, 18.0], "r²SCAN": [17.9, 18.3], "PBEsol": [17.5, 18.1], "LDA": [18.7, 19.5]}, "reversed_state's_energy_meV_per_formula_unit": {"r²SCAN+rVV10": 1.5, "r²SCAN": 0.8, "PBEsol": 1.1, "LDA": 1.8}, "r²SCAN+rVV10": {"polarisation_normal_to_the_film_uC_per_cm2": 38.3, "anions'_mean_travel_against_the_cations_A": 0.732, "effective_charge_of_an_anion_over_that_travel_e": -2.01, "images": {"charge_switched_uC_per_cm2": [0.0, 8.2, 19.7, 34.1, 50.6, 68.3, 86.2, 102.6, 116.5, 127.3, 135.2], "energy_meV_per_formula_unit": [0.0, 10.7, 46.7, 98.7, 143.1, 159.9, 143.2, 98.0, 46.6, 11.8, 1.5], "largest_force_left_eV_per_A": 0.07}}, "top": {"r²SCAN+rVV10": {"a_b_c_A": [5.283, 4.992, 5.079], "angles_deg": [92.5, 91.1, 91.8], "volume_per_cation_site_A3": 33.43, "by_element": {"Sc": {"coordination": 5.1, "bond_A": 2.09, "bader_charge_e": 2.1}, "Hf": {"coordination": 6.1, "bond_A": 2.116, "bader_charge_e": 2.71}, "O": {"coordination": 3.1, "bond_A": 2.103, "bader_charge_e": -1.36}}, "mean_anion_shifts_from_fluorite_A": {"tetragonal_along_a": 0.331, "polar_along_c": 0.621, "antipolar_along_c": 0.617}, "mean_stress_in_the_plane_GPa": 5.3}, "gap_eV": {"r²SCAN+rVV10": 4.07, "HSE06": 5.15}}}}, "easiest_uniform_route": {"r²SCAN+rVV10": "by the tetragonal structure", "LDA": "by the tetragonal structure", "HSE06": "by the tetragonal structure"}, "lowest_free_path_found": {"search": "PET-MAD relaxed 14 paths, towards 3 reversed states. The one that was kept, by its r²SCAN+rVV10 top, began as the route across the cation planes, taken by single rows of oxygen. It has 4 high summits in PET-MAD, of which r²SCAN+rVV10 refined 1.", "barrier_meV_per_formula_unit": {"r²SCAN+rVV10": 6.6, "r²SCAN": 6.0, "PBEsol": 6.2, "LDA": 7.9, "HSE06": 7.3}, "PET-MAD": {"deepest_well_on_the_way_under_both_polar_states_meV_per_formula_unit": 61}, "r²SCAN+rVV10": {"barrier_eV_per_cell": 0.21, "barrier_over_the_lowest_uniform_one": 0.16, "rows_of_oxygen_at_the_top": {"under a fifth of the way": 7, "on their way": 1, "over four fifths of the way": 0}}, "top": {"r²SCAN+rVV10": {"a_b_c_A": [5.251, 5.054, 5.09], "angles_deg": [91.6, 91.4, 91.5], "volume_per_cation_site_A3": 33.74, "by_element": {"Sc": {"coordination": 6.0, "bond_A": 2.144, "bader_charge_e": 2.13}, "Hf": {"coordination": 6.5, "bond_A": 2.128, "bader_charge_e": 2.72}, "O": {"coordination": 3.4, "bond_A": 2.129, "bader_charge_e": -1.37}}, "mean_anion_shifts_from_fluorite_A": {"tetragonal_along_a": 0.321, "polar_along_c": 0.282, "antipolar_along_c": 0.288}, "mean_stress_in_the_plane_GPa": 4.9}, "gap_eV": {"r²SCAN+rVV10": 4.19, "HSE06": 5.37}}}, "changes": {"from": "HfO2 with Sc on 12.5% of the cation sites and compensating vacancies on 3.12% of the O sites, as a (111) film at 0% biaxial strain", "the barrier to uniform reversal by the tetragonal structure, in meV per formula unit": {"r²SCAN+rVV10": -9.9, "HSE06": -8.6, "methods_agree_on_the_sign": "yes"}, "the barrier to uniform reversal with the layers changing roles, in meV per formula unit": {"r²SCAN+rVV10": -14.7, "r²SCAN": -13.1, "PBEsol": -12.1, "LDA": -12.1, "HSE06": -8.6, "methods_agree_on_the_sign": "yes", "note": "The other case's record lists a doubt on this."}, "the barrier to uniform reversal across the cation planes, in meV per formula unit": {"r²SCAN+rVV10": 0.4, "r²SCAN": -2.7, "PBEsol": -1.3, "LDA": 2.9, "HSE06": -5.3, "methods_agree_on_the_sign": "no"}, "the barrier on the lowest free path found, in meV per formula unit": {"r²SCAN+rVV10": -27.5, "r²SCAN": -31.4, "PBEsol": -25.7, "LDA": -15.8, "HSE06": -27.1, "methods_agree_on_the_sign": "yes", "note": "The two paths lead to different reversed states, by different routes, which the methods can rank differently."}, "the polarisation that reverses by the tetragonal structure, in μC/cm²": {"r²SCAN+rVV10": -1.3, "r²SCAN": -2.0, "PBEsol": -1.4, "LDA": -1.0, "methods_agree_on_the_sign": "yes"}, "the polarisation that reverses across the cation planes, in μC/cm²": {"r²SCAN+rVV10": -2.7, "r²SCAN": -2.3, "PBEsol": -2.6, "LDA": -2.7, "methods_agree_on_the_sign": "yes"}}, "r²SCAN+rVV10_structure_at_the_top_by_the_tetragonal_structure": {"cell_A": [[10.391, -0.092, -0.126], [-0.227, 10.168, -0.126], [-0.227, -0.092, 10.186]], "fractional_positions": {"Sc": "0.9779 0.0051 0.0254; 0.2412 0.4908 0.2639; 0.5037 0.5099 0.5025; 0.5130 0.7349 0.7588", "Hf": "0.9949 0.0041 0.5016; 0.9940 0.2560 0.2528; 0.9914 0.2442 0.7610; 0.0182 0.5115 0.0038; 0.0069 0.4923 0.5112; 0.0053 0.7426 0.2578; 0.9963 0.7390 0.7544; 0.2278 0.0077 0.2553; 0.2460 0.0282 0.7659; 0.2475 0.2524 0.0149; 0.2545 0.2427 0.5012; 0.2584 0.5009 0.7594; 0.2747 0.7353 0.0294; 0.2492 0.7279 0.5040; 0.5035 0.0122 0.0039; 0.5120 0.0130 0.5125; 0.4878 0.2537 0.2586; 0.4968 0.2617 0.7668; 0.5173 0.5194 0.0065; 0.4879 0.7622 0.2887; 0.7304 0.0037 0.2488; 0.7392 0.9981 0.7551; 0.7587 0.2466 0.0019; 0.7545 0.2440 0.4986; 0.7342 0.4986 0.2536; 0.7382 0.5024 0.7433; 0.7724 0.7400 0.9954; 0.7643 0.7361 0.4920", "O": "0.1327 0.1358 0.1292; 0.0962 0.1241 0.3735; 0.1423 0.1216 0.6213; 0.1119 0.1184 0.8759; 0.0891 0.3849 0.1455; 0.1518 0.3772 0.4028; 0.0889 0.3805 0.6581; 0.1673 0.3994 0.9065; 0.1548 0.6266 0.1440; 0.1052 0.6266 0.3920; 0.1421 0.6189 0.6392; 0.1206 0.6578 0.8976; 0.0895 0.8841 0.1461; 0.1553 0.8856 0.4205; 0.1421 0.8671 0.7008; 0.3828 0.1084 0.1389; 0.3531 0.1055 0.3919; 0.3936 0.1027 0.6470; 0.3632 0.1465 0.8926; 0.3391 0.3582 0.1565; 0.4054 0.3535 0.4078; 0.3341 0.3503 0.6576; 0.4126 0.3862 0.8936; 0.4146 0.6328 0.1320; 0.3554 0.6169 0.3808; 0.3871 0.6279 0.6355; 0.3732 0.6304 0.8886; 0.3260 0.8484 0.1988; 0.4098 0.8475 0.4585; 0.3504 0.8941 0.9136; 0.6366 0.1373 0.1243; 0.6034 0.1301 0.3752; 0.6504 0.1326 0.6282; 0.6055 0.1263 0.8737; 0.5809 0.3920 0.1507; 0.6568 0.3812 0.3972; 0.5838 0.3958 0.6514; 0.6628 0.3802 0.8942; 0.6646 0.6318 0.1241; 0.6112 0.6292 0.3773; 0.6486 0.6435 0.6309; 0.6261 0.6256 0.8773; 0.5671 0.9005 0.1681; 0.6529 0.8838 0.4093; 0.5720 0.9020 0.6755; 0.6519 0.8834 0.9179; 0.8801 0.1242 0.1460; 0.8481 0.0981 0.3971; 0.8963 0.1093 0.6428; 0.8516 0.1115 0.8901; 0.8374 0.3679 0.1521; 0.9081 0.3469 0.4054; 0.8387 0.3571 0.6524; 0.9210 0.3508 0.9112; 0.9091 0.6297 0.1215; 0.8622 0.6046 0.3760; 0.8923 0.6124 0.6242; 0.8734 0.6051 0.8734; 0.8332 0.8759 0.1370; 0.9081 0.8514 0.3903; 0.8512 0.8631 0.6389; 0.9187 0.8572 0.8917"}}, "notes_on_the_results": {"doubts": ["In PET-MAD the free path passes through a structure 61 meV per formula unit below both polar states. The barrier that is given counts from the start, and the climb out of that structure is larger."]}, "run_times": ["tighter r²SCAN+rVV10 relaxations of the phases in our DFT code, 6 runs (94 atoms): 60 to 83 s each on 8 vCPUs (AMD EPYC 9755, Intel Xeon, Intel Xeon 6975P-C).", "one route's r²SCAN+rVV10 relaxations and elastic bands in our DFT code, with starts and steps from PET-MAD, 4 runs (94 atoms): 777 to 1,568 s each on 8 vCPUs (AMD EPYC 9755).", "a search for paths with PET-MAD, and its r²SCAN+rVV10 saddles in our DFT code, 2 runs (94 atoms): 1,014 to 1,840 s each on 16 vCPUs (AMD EPYC 9755).", "r²SCAN+rVV10 single points in our DFT code, with a search for lower electronic states and Bader charges (94 atoms): 2,418 s on 8 vCPUs (AMD EPYC 9755).", "the phases, bands and saddle relaxed again in r²SCAN, in our DFT code, with steps from PET-MAD (94 atoms): 2,158 s on 8 vCPUs (AMD EPYC 9755).", "tighter r²SCAN relaxations of the phases in our DFT code (94 atoms): 342 s on 8 vCPUs (AMD EPYC 9755).", "r²SCAN single points in our DFT code, with a search for lower electronic states (94 atoms): 1,157 s on 8 vCPUs (AMD EPYC 9755).", "the phases, bands and saddle relaxed again in PBEsol, in our DFT code, with steps from PET-MAD (94 atoms): 1,567 s on 8 vCPUs (AMD EPYC 9755).", "tighter PBEsol relaxations of the phases in our DFT code (94 atoms): 320 s on 8 vCPUs (AMD EPYC 9755).", "PBEsol single points in our DFT code, with a search for lower electronic states (94 atoms): 336 s on 8 vCPUs (AMD EPYC 9755).", "the phases, bands and saddle relaxed again in LDA, in our DFT code, with steps from PET-MAD (94 atoms): 1,807 s on 8 vCPUs (AMD EPYC 9755).", "tighter LDA relaxations of the phases in our DFT code (94 atoms): 304 s on 8 vCPUs (AMD EPYC 9755).", "LDA single points in our DFT code, with a search for lower electronic states (94 atoms): 288 s on 8 vCPUs (AMD EPYC 9755).", "HSE06 single points in our DFT code, with a search for lower electronic states (94 atoms): 81 s on one H100.", "r²SCAN+rVV10 single points in our DFT code, with a search for lower electronic states and Berry phases (94 atoms): 3,120 s on 8 vCPUs (AMD EPYC 9755).", "r²SCAN single points in our DFT code, with a search for lower electronic states and Berry phases (94 atoms): 2,636 s on 8 vCPUs (AMD EPYC 9755).", "PBEsol single points in our DFT code, with a search for lower electronic states and Berry phases (94 atoms): 789 s on 8 vCPUs (AMD EPYC 9755).", "LDA single points in our DFT code, with a search for lower electronic states and Berry phases (94 atoms): 766 s on 8 vCPUs (AMD EPYC 9755)."]}